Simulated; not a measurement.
{"formula": "Rh2VTe6", "space_group": "C2/m", "property": "plasma frequency and Fermi velocity", "method": {"name": "r²SCAN+rVV10", "program": "The DFT code and BoltzTraP2 26.3.1", "known_error": "In our tests on 28 metals, its plasma frequencies missed the measured ones by 13% in the median and were mostly too high, most of all in the magnets Fe and FeSn, at 1.7 and 2.6 times the measured."}, "notes": ["BoltzTraP2 interpolated the bands from 661 irreducible k-points. The sums over the Fermi surface are at 300 K, without spin–orbit coupling, averaged over magnetic domains. The plasma frequency is Drude's, unscreened. All electrons are taken to have one mean free path λ, which isn't calculated. Correlations that make electrons heavier are left out.", "These are the figures of the magnetic order that is given, and can change much with that order.", "The remaining notes are on the crystal's structure and ground state.", "r²SCAN+rVV10 can give a metal moments that are too large, or that the real one lacks, and can choose the wrong order."], "caution": "The crystal's structure or ground state is in some doubt; see the notes after the results.", "values": {"plasma_frequency_eV": 1.58, "rms_fermi_velocity_1e5_m_per_s": 2.5, "resistivity_times_mean_free_path_1e-16_ohm_m2": 55.5, "lowest_plasma_frequency_eV": 1.43, "highest_plasma_frequency_eV": 1.72, "resistivity_times_mean_free_path_along_best_axis_1e-16_ohm_m2": 52.2, "resistivity_times_mean_free_path_along_worst_axis_1e-16_ohm_m2": 63.3}, "structure": {"cell": {"a": 13.162, "b": 3.775, "c": 10.588, "beta": 118.28}, "sites": [["Rh", "4i", 0.3452, 0, 0.6838], ["V", "2a", 0, 0, 0], ["Te", "4i", 0.0038, 0, 0.7472], ["Te", "4i", 0.315, 0, 0.4175], ["Te", "4i", 0.3324, 0, 0.9246]], "relaxed_in": "r²SCAN+rVV10", "starting_structure": "a calculated one from the Alexandria database"}, "ground_state": {"method": "r²SCAN+rVV10", "program": "dft", "energy_above_hull_meV_per_atom": 94, "magnetic_order": "antiferromagnetic"}, "notes_on_the_results": {"notes": ["The plasma frequency is 1.72 eV at 7° from the normal to the bc plane, 1.59 along b and 1.43 at 7° from c, with a root mean square of 1.58. On their own k-mesh, these sums have 0.39 states per eV and atom at the Fermi level.", "The resistivity times λ is 52.2 × 10⁻¹⁶ Ω m² along b, 52.4 at 16° from the normal to the bc plane and 63.3 at 16° from c, with a harmonic mean of 55.5.", "The remaining notes are on the crystal's structure and ground state.", "In its magnetic order, a distortion strains the crystal by up to 1.8% and shifts atoms by up to 0.08 Å, which is averaged out in the structure that is given."]}, "run_times": {"this_property": ["r²SCAN+rVV10 single point with band energies, 6 runs (18 atoms, 216 k-points, spin-polarised): from 92 s (bands at 86 k-points) to 3.2 min (bands at 320 k-points) on 16 vCPUs (AMD EPYC), summing to 16 min.", "BoltzTraP2, band interpolation and Boltzmann transport, 3 runs (18 atoms, 12 bands): from 3 s (86 irreducible k-points) to 5 s (661 irreducible k-points) on 4 vCPUs (AMD EPYC), summing to 12 s.", "Together these used 4.4 vCPU-hours."]}}